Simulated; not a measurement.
{"formula": "Sc2RhGa2", "space_group": "P4/mbm", "property": "Bader charges", "method": {"name": "r²SCAN, with Bader's analysis of the density", "program": "our DFT code", "known_error": "In our tests on over 100 crystals, our DFT code's and VASP's mean charges of an element differed by 0.01 e in the median, and by about 0.3 e at most, in perchlorates, where our DFT code's match a calculation with all the electrons."}, "notes": ["A Bader charge is not an oxidation state: in a salt it's usually smaller, and in an alloy it also counts how the atoms share the space.", "Our own script averages the atoms' charges, and gives any maximum of the density on a bond between two like atoms of a non-metal or metalloid to those atoms.", "Electrons between the atoms, as in an electride, count as an atom's unless the density has a maximum there."], "structure": {"cell": {"a": 6.71, "c": 3.9}, "sites": [["Sc", "4g", 0.1728, 0.6728, 0], ["Rh", "2b", 0, 0, 0.5], ["Ga", "4h", 0.3675, 0.8675, 0.5]], "relaxed_in": "r²SCAN", "starting_structure": "a calculated one from the Alexandria database"}, "values": {"mean_charges_e": {"Sc": 1.54, "Rh": -1.17, "Ga": -0.95}, "mean_basin_volumes_Å3": {"Sc": 11.4, "Rh": 24.7, "Ga": 20.2}}, "ground_state": {"method": "r²SCAN", "program": "our DFT code", "energy_above_hull_meV_per_atom": 82, "magnetic_order": "none"}, "run_times": {"this_property": ["Our DFT code, r²SCAN single point with Bader charges (10 atoms, 504 k-points): 39 s on 4 vCPUs (Intel Xeon)."]}}